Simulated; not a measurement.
{"formula": "SrRuSbO6", "space_group": "P312", "property": "lattice thermal conductivity", "of": {"temperature_K": 300}, "method": {"name": "the phonons' Boltzmann equation with three-phonon, four-phonon and isotope scattering but none by spins, and wave-like tunnelling between branches, on forces from r²SCAN", "program": "The DFT code, phono3py 4.13 and FourPhonon 1.3, with our own scripts for the force constants", "known_error": "In our test of r²SCAN near 300 K on 44 crystals that are bonded in three dimensions, it lay typically 13% above single crystals' measured values and 50% above polycrystals', and one in ten was off by a factor of 2. None of those was a metal or a magnet, or held hydrogen."}, "notes": ["The crystal is taken as perfectly ordered, and any mixing of its elements on one kind of site, as in a solid solution, would usually lower the conductivity, and greatly if their masses differ widely.", "The conductivity is a mean over directions, for the perfect lattice as it is at 0 K, whether or not that survives to this temperature.", "The force constants were fitted to the forces in 78 randomly displaced supercells, with Born charges found by perturbation theory with PBEsol+U, on the crystal as relaxed in that, with a U of 3.5 eV on Ru.", "The strongest bonds set the cubic forces' share, which says little of a loosely held atom.", "The carriers' medians are weighted by the heat that each mode carries, and that of the free path needn't be the product of the other two. These medians follow whichever modes still carry the heat, so more scattering can raise them.", "The carriers' speed along a direction is only its part that way, and the figures that name no direction are of the mean.", "Branches are counted from the lowest at each wavevector.", "The phonons' mesh has 1,089 wavevectors, and a listed mode's share of the heat is that of all its equivalent wavevectors together. The modes nearest Γ also stand for the longer waves that the mesh misses, so their shares, and those of the lowest frequencies, depend on the mesh.", "Tunnelling between branches is in the conductivity, and is left out of the shares of the heat and of the medians.", "The heat capacity and the diffusivity too are the vibrations' alone.", "Wavevectors q are in the reciprocal axes of the conventional cell.", "The values leave out spin–orbit coupling.", "The remaining notes are on the crystal's structure and ground state.", "The magnetic orders were compared without spin–orbit coupling, which is strong on Ru, and can change which is lowest.", "r²SCAN can choose the wrong magnetic order, or give one to a crystal that really has none."], "caution": "The crystal's structure or ground state is in some doubt; see the notes after the results.", "values": {"conductivity_W_per_m_K": 8.0, "conductivity_by_axis_W_per_m_K": {"a": 9.8, "b": 9.8, "c": 4.3}, "isotopically_pure_conductivity_W_per_m_K": 8.1, "conductivity_in_100_nm_grains_W_per_m_K": 5.5, "conductivity_by_axis_within_one_100_nm_grain_W_per_m_K": {"a": 6.8, "b": 6.8, "c": 2.9}, "frequency_below_which_heat_is_carried_in_100_nm_grains_cm-1": {"50%": 82, "90%": 249}, "percent_of_heat_by_the_lowest_three_branches_in_100_nm_grains": 73, "lattice_thermal_diffusivity_mm2_per_s": 3.6, "isochoric_heat_capacity_MJ_per_m3_K": 2.19, "heat_carriers": {"median_free_path_nm": 32, "median_speed_km_per_s": 2.7, "median_lifetime_ps": 12, "percent_of_heat_capacity_that_carries_half_the_heat": 2.3}, "heat_carriers_along_the_best_direction": {"median_speed_km_per_s": 2.2, "median_lifetime_ps": 12, "percent_of_heat_capacity_that_carries_half_the_heat": 1.3}, "heat_carriers_along_the_worst_direction": {"median_speed_km_per_s": 1.7, "median_lifetime_ps": 13, "percent_of_heat_capacity_that_carries_half_the_heat": 0.83}, "frequency_below_which_heat_is_carried_cm-1": {"50%": 72, "90%": 184}, "percent_of_heat_by_frequency_cm-1": {"0 to 50": 27, "50 to 100": 49, "100 to 150": 9, "150 to 200": 7, "200 to 250": 1, "250 to 300": 4, "over 300": 3}, "percent_of_heat_by_branch": {"1": 23, "2": 25, "3": 32, "4": 2, "5": 1, "6": 1, "7 to 27": 15}, "modes_that_carry_the_most_heat": [{"branch": 3, "at": "q = (1/11, 0, 0)", "equivalent_wavevectors": 6, "frequency_cm-1": 44, "speed_km_per_s": 6.4, "lifetime_ps": 49, "percent_of_heat": 7.9}, {"branch": 1, "at": "q = (1/11, 0, 1/9)", "equivalent_wavevectors": 12, "frequency_cm-1": 27, "speed_km_per_s": 2.8, "lifetime_ps": 65, "percent_of_heat": 3.6}, {"branch": 3, "at": "q = (1/11, 0, 1/9)", "equivalent_wavevectors": 12, "frequency_cm-1": 52, "speed_km_per_s": 5.7, "lifetime_ps": 13, "percent_of_heat": 3.0}, {"branch": 3, "at": "q = (2/11, 0, 1/9)", "equivalent_wavevectors": 12, "frequency_cm-1": 88, "speed_km_per_s": 5.5, "lifetime_ps": 13, "percent_of_heat": 2.1}, {"branch": 3, "at": "q = (1/11, 1/11, 0)", "equivalent_wavevectors": 6, "frequency_cm-1": 74, "speed_km_per_s": 6.0, "lifetime_ps": 17, "percent_of_heat": 1.8}, {"branch": 2, "at": "q = (1/11, 0, 1/9)", "equivalent_wavevectors": 12, "frequency_cm-1": 28, "speed_km_per_s": 3.2, "lifetime_ps": 23, "percent_of_heat": 1.7}, {"branch": 3, "at": "q = (2/11, 0, 0)", "equivalent_wavevectors": 6, "frequency_cm-1": 85, "speed_km_per_s": 5.8, "lifetime_ps": 18, "percent_of_heat": 1.7}, {"branch": 3, "at": "q = (0, 0, 1/9)", "equivalent_wavevectors": 2, "frequency_cm-1": 31, "speed_km_per_s": 4.3, "lifetime_ps": 58, "percent_of_heat": 1.6}], "heat_capacity_weighted_anharmonic_linewidth_percent_of_frequency": 1.2, "cubic_forces_at_classical_thermal_displacements_percent_of_harmonic": 14, "four_phonon_percent_of_heat_carrying_phonons_scattering": 5, "tunnelling_percent_of_conductivity": 2}, "structure": {"cell": {"a": 5.244, "c": 5.373}, "sites": [["Sr", "1a", 0, 0, 0], ["Ru", "1d", "1/3", "2/3", 0.5], ["Sb", "1f", "2/3", "1/3", 0.5], ["O", "6l", 0.0053, 0.3781, 0.7024]], "relaxed_in": "r²SCAN", "starting_structure": "a calculated one from the Alexandria database"}, "ground_state": {"method": "r²SCAN", "program": "dft", "energy_above_hull_meV_per_atom": 22, "magnetic_order": "antiferromagnetic"}, "notes_on_the_results": {"notes": ["The forces are those of the antiferromagnetic state that was calculated, at 0 K. Its spins then have less symmetry than the crystal, so the fit averages the force constants over their domains, and misses the harmonic forces by 0.9%. Heat that the spins carry is left out, and so is their scattering of phonons. That scattering would lower the lattice's part, above all where the spins are disordered. In our test at 300 K, MnF₂, MnO and MnTe, and NiO and Fe₂O₃ with a U, came out at 0.7 to 1.4 times their measured conductivities, but Cr₂O₃ at 3.4 times.", "The conductivity would be 5% higher without four-phonon scattering, and unchanged in the relaxation-time approximation.", "Our own correction for the longest sound waves, which phono3py's mesh samples poorly, gives 9% of the conductivity.", "The grains' walls are taken to scatter every phonon. The conductivity in grains includes 0.17 W/(m K) of tunnelling, which was calculated again with the walls' scattering added to the modes' widths. The values by axis within one grain include tunnelling.", "By the fitted force constants, the lowest optical mode at Γ is 128 cm⁻¹, moving the atoms mostly perpendicular to c, with 78% of its kinetic energy on Sr; and the lowest mode of the waves that double the cell, at L, is 52 cm⁻¹, moving the atoms mostly perpendicular to c, with 42% of its kinetic energy on Sr, 23% on Sb, 18% on O and 16% on Ru. A mode can be low because its atoms are heavy, so these shares needn't show which atom is held most loosely.", "A separate calculation of its harmonic spectrum, by frozen waves, found no imaginary mode at its own wavevectors.", "The remaining notes are on the crystal's structure and ground state.", "A non-collinear magnetic order, of which none was calculated, is likely to be lower.", "Without a U, the gap in r²SCAN of a compound with moments on an open d shell can be several times too narrow."]}, "run_times": {"this_property": ["Drawing of randomly displaced supercells: 3 s on 4 vCPUs (AMD EPYC).", "r²SCAN single point, 82 runs (spin-polarised): from 16 s (54 atoms, 12 k-points) to 70 s (90 atoms, 18 k-points) on 16 vCPUs (AMD EPYC), summing to 45 min.", "PBEsol+U single point (18 atoms, 36 k-points, spin-polarised): 16 s on 4 vCPUs (AMD EPYC).", "PBEsol+U single point (18 atoms, 144 k-points, spin-polarised): 23 s on 16 vCPUs (AMD EPYC).", "PBEsol+U relaxation (18 atoms, 36 k-points, spin-polarised, 5 steps): 15 s on 16 vCPUs (AMD EPYC).", "PBEsol+U single point with band energies, 2 runs (18 atoms, 144 k-points, spin-polarised): 28 s (bands at 58 k-points) and 33 s (bands at 109 k-points) on 16 vCPUs (AMD EPYC).", "PBEsol+U DFPT permittivity and Born charges with their ground state (18 atoms, 96 k-points, further k-points of its own for the field's response, spin-polarised): 50 s on 16 vCPUs (AMD EPYC).", "phono3py and FourPhonon, phonon Boltzmann transport with three-phonon scattering and randomly sampled four-phonon processes, after a fit of force constants to given forces (9 atoms, 1,089 three-phonon q-points): 4.1 min on 16 vCPUs (AMD EPYC).", "Together these used 14 vCPU-hours."]}}